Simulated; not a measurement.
{"subject": "A step of wet etching: the Si–O bond of Si(OH)₃–OZr(OH)₃, attacked in water by water, with 3 further water molecules", "context": "The cluster is a free molecule that stands for one site of a silicate of Zr, with no lattice to hold it. A metal starts with at most four neighbours here, fewer than it has in many solids, and so may react far more easily than its film. Its levels include its uptake of water, which is taken to be fast, so they aren't like for like with a nonmetal's. It can take up only the case's own few waters, which it shares with any second metal, so it may still have too few. The etchant is met in rinses and every aqueous bath. Clusters and etchants are crossed systematically, so this needn't be a workable etch, and one step's rate isn't a film's etch rate.", "cluster_smiles": "[OH][Zr]([OH])([OH])[O:2][Si:1](O)(O)O", "etchant_smiles": "[OH2:3]", "numbered_atoms": "1 is the centre, 2 leaves it, and 3 or an atom like it attacks. Protons on N, O, S and halogens are free to move, so the names are of the starting forms.", "total_charge": 0, "method": {"search": "A learned potential (OrbMol-v2), with a correction for the solvent that we fitted to DFT, searched at random for the complexes, intermediates and saddles, with protons passing directly or by way of the other molecules. It kept only paths on which the named etchant breaks the named bond, though a water may bind the centre too, and which leave the cluster's other bonds whole. So an attack by another of the molecules, on another bond or on a capping group may be faster. It also left out structures with a further bridge to a metal, which can be much lower. Most of that search ran on a quicker network that we taught to copy the potential, which then refined the lowest. A second search tried more of the waters on each metal, and other ways of sharing them and their protons, at the minima and saddles of the likelier paths, and a third did so again at those that then seemed to decide the barrier. DFT converged those that seemed clearly lower, and ωB97M-V chose among them. B3LYP-D4 binds each of a metal's ligands about 10 kJ/mol more weakly than ωB97M-V. That, and its liking for H₃O⁺, were then allowed for in choosing those forms, the paths and the side wells. All structures are closed shells, so no path by way of radicals, or of the solid's own electrons and holes, was searched.", "structures_and_vibrations": "B3LYP-D4 in PySCF, in a C-PCM continuum of water with SMD's radii (but at least 2 Å for metals), then converged the lowest candidates, followed each saddle downhill to both its ends by relaxations in short steps, and gave the vibrations, by differences of its forces. Its basis is def2-SVP on H to F, and def2-TZVP on heavier atoms without the main groups' f functions, with diffuse functions on N, chalcogens and halogens. Every structure, vibration and energy here is from DFT or beyond. ", "energies": "Final energies are single points by PySCF, in the def2-TZVPD basis with density fitting, in SMD's continuum of water at 25 °C, with SMD18's radii for Br and I and at least 2 Å for each metal. Elements past Kr have def2's scalar-relativistic core potentials, and there is no other relativity, no spin–orbit coupling and no counterpoise correction. The second continuum is C-PCM, with 1.2 times the van der Waals radii (1.32 Å for H, and at least 2.4 Å for metals) and no surface tensions. The values in a vacuum are on the same structures. There most ions with two or more negative charges don't bind their last electrons, which only the basis holds in. CCSD(T) is a composite estimate of its basis limit in a vacuum, with ωB97M-V's solvation energy added: Hartree–Fock in quadruple zeta, MP2's correlation extrapolated from triple and quadruple zeta (both by PySCF), and Psi4's DLPNO-CCSD(T) less its local MP2 in triple zeta, with its normal cut-offs, but for a tight one on pairs and looser ones on triples. The bases are jun-cc-pV(n+d)Z for H, B to F and Al to Cl, cc-pwCVnZ for the d block, and aug-cc-pwCVnZ less its highest diffuse shell for the heavier p block, with core potentials from Cu on. The d block's outer cores and the heavier p block's d shells are correlated, and other cores are frozen. On 14 small reactions of ours, the local approximation was 0.014 eV (0.6% of their mean size) from canonical CCSD(T) on average, and at most 0.04 eV (3%), and bound every complex a little too weakly.", "charges_and_bond_orders": "Charges, Wiberg's bond orders (both in intrinsic atomic orbitals) and frontier levels are ωB97M-V's in SMD. Atoms are numbered by their lines in that point's own structure, and angles are in degrees.", "free_energies": "A free energy adds to each method's energy the zero-point and thermal terms of a rigid rotor and harmonic oscillator, with Grimme's free-rotor entropy for soft modes, at 1 mol/L. Each state is the lowest arrangement that was found for it, with no symmetry number or entropy of conformers, so values are for one bond. Changes of conformer and of hydrogen bonds, the moves of protons away from an intermediate's centre or within the reactants' and products' complexes, and a metal's uptake of water are all taken to be fast.", "barriers_and_rates": "The barrier is the largest rise in free energy along the path, from the separate reactants, their complex, or any intermediate that is reached before that rise's top. B3LYP-D4, with estimated thermal terms, judges which minima off the path are so reached. But where such a minimum seemed deep enough to raise the barrier, and its way in lay within about 30 kJ/mol of that top, ωB97M-V at 25 °C settles it for all methods. Every method's barrier is along the path that is lowest by ωB97M-V, which needn't be its own lowest. Rates are Eyring's, with no tunnelling or recrossing. The continuum is that of pure water at 25 °C at every temperature, which is a rough stand-in for a hot or concentrated bath, and its own entropy is counted in the energy. Bringing molecules together costs a gas's entropy here, so a barrier from the separate reactants probably grows too fast with temperature, by roughly 15 kJ/mol in 100 K, and these rates give no reliable activation energy."}, "known_errors": "These calculations missed their check against measurements, in every method. On 31 measured rates of molecules in water, ωB97M-V's barriers are 13 kJ/mol (17%) off on average, which is over a hundredfold in rate. It orders 49 of 53 clearly different pairs of molecules' rates rightly, but its differences are about as far off as the measured ones are large. Against 19 etch rates of Si, Ge and their compounds, each taken as one site's barrier, it's 27 kJ/mol (30%) off, and orders only 16 of 21 clear pairs rightly, so it doesn't predict selectivities. Its 22 activation energies are 30 kJ/mol (51%) too low on average. No molecule tested an oxidation, fluoride's attack on Si, or any bond of Si or Ge but Si–O, and nothing tested HfO₂, ZrO₂, a low-k film or any III–V compound but AlN. For Si–O bonds, ωB97M-V's barriers are 13 kJ/mol (19%) too high on average for four methylsiloxanes with H₃O⁺ and OH⁻, but 30 (30%) too low against six etch rates of silica. In our own tests, three new searches in place of the one, with an earlier and less thorough way of following them up, moved 102 barriers by 4 kJ/mol (6%) on average, 13 of them by over 10, and by at most 26. Converging and vibrating the structures again in a triple-zeta basis on every atom moved 21 smaller cases' barriers by 1.2 kJ/mol (1.4%) on average, and by at most 4. The forces leave out the grid's response. Adding it, on a finer grid, moved 34 structures' free energies by 0.3 kJ/mol on average (0.4% of a typical barrier), and by at most 3.", "separate_reactants": {"about": "The zero of every level is the cluster alone at 1 mol/L, and the etchant together with its waters at 13.8 mol/L, which is pure water's 55.3 shared among such clusters, each in the continuum. Its metal has taken up no more water there, so the other levels include any that it then binds.", "cluster": {"centre": "Si2", "centre's_charge": 1.95, "centre's_neighbours": [{"atoms": "Si2–O5", "group": "O(Zr), which leaves", "length_ang": 1.606, "bond_order": 0.8, "charge": -0.96, "hydrogen_bonds_accepted": 0}, {"atoms": "Si2–O1", "group": "OH", "length_ang": 1.646, "bond_order": 0.73, "charge": -0.92, "hydrogen_bonds_accepted": 0, "angle_from_the_leaving_atom": 112}, {"atoms": "Si2–O3", "group": "OH", "length_ang": 1.641, "bond_order": 0.73, "charge": -0.93, "hydrogen_bonds_accepted": 0, "angle_from_the_leaving_atom": 114}, {"atoms": "Si2–O4", "group": "OH", "length_ang": 1.641, "bond_order": 0.73, "charge": -0.92, "hydrogen_bonds_accepted": 0, "angle_from_the_leaving_atom": 107}], "highest_filled_eV": -11.077, "lowest_empty_eV": 0.472, "imaginary_modes_counted_as_real_per_cm": ["19i"]}, "etchant_with_its_waters": {"molecules": "4 H₂O", "highest_filled_eV": -11.552}}, "mechanism": "associative: the centre takes a new group, and the bond breaks afterwards", "lowest_path_found": [{"point": "the reactants' complex", "molecules": "SiZrH₁₀O₉ + 2 H₂O", "free_energy_at_25_C_kJ_per_mol": {"ωB97M-V": -41.7, "PBE0-D3(BJ)": -31.0, "r²SCAN-D4": -44.4, "LC-ωPBE-D3(BJ)": -36.5, "ωB97M-V in C-PCM": -67.4}, "energy_without_thermal_terms_by_ωB97M-V_kJ_per_mol": -109.6, "centre": "Si6", "centre's_charge": 1.93, "centre's_neighbours": [{"atoms": "Si6–O5", "group": "O(Zr), which leaves", "length_ang": 1.602, "bond_order": 0.82, "charge": -0.99, "hydrogen_bonds_accepted": 0}, {"atoms": "Si6–O7", "group": "OH", "length_ang": 1.636, "bond_order": 0.76, "charge": -0.94, "hydrogen_bonds_accepted": 0, "angle_from_the_leaving_atom": 113}, {"atoms": "Si6–O8", "group": "OH", "length_ang": 1.659, "bond_order": 0.68, "charge": -0.9, "hydrogen_bonds_accepted": 1, "angle_from_the_leaving_atom": 105}, {"atoms": "Si6–O9", "group": "OH", "length_ang": 1.645, "bond_order": 0.73, "charge": -0.92, "hydrogen_bonds_accepted": 0, "angle_from_the_leaving_atom": 115}]}, {"point": "saddle 1", "what": "Between the two ends of its descents, Si6–O11 forms and H23 moves from O11 to O1.", "unstable_mode_per_cm": "498i", "that_mode_mostly_changes": ["O1–H23", "O11–H23"], "free_energy_at_25_C_kJ_per_mol": {"ωB97M-V": 36.0, "PBE0-D3(BJ)": 47.7, "r²SCAN-D4": 27.0, "LC-ωPBE-D3(BJ)": 38.0, "ωB97M-V in C-PCM": 21.9}, "energy_without_thermal_terms_by_ωB97M-V_kJ_per_mol": -37.2, "centre": "Si6", "centre's_charge": 1.88, "centre's_neighbours": [{"atoms": "Si6–O5", "group": "OH(Zr), which leaves", "length_ang": 1.706, "bond_order": 0.61, "charge": -0.86, "hydrogen_bonds_accepted": 0}, {"atoms": "Si6–O7", "group": "OH", "length_ang": 1.687, "bond_order": 0.66, "charge": -0.89, "hydrogen_bonds_accepted": 1, "angle_from_the_leaving_atom": 113}, {"atoms": "Si6–O8", "group": "OH", "length_ang": 1.708, "bond_order": 0.63, "charge": -0.95, "hydrogen_bonds_accepted": 0, "angle_from_the_leaving_atom": 91}, {"atoms": "Si6–O9", "group": "OH", "length_ang": 1.668, "bond_order": 0.73, "charge": -0.91, "hydrogen_bonds_accepted": 0, "angle_from_the_leaving_atom": 124}, {"atoms": "Si6–O11", "group": "OH₂", "length_ang": 1.918, "bond_order": 0.41, "charge": -0.78, "hydrogen_bonds_accepted": 0, "angle_from_the_leaving_atom": 86}], "other_changing_bonds": [{"atoms": "O1–H23", "length_ang": 1.253, "bond_order": 0.37}, {"atoms": "O11–H23", "length_ang": 1.16, "bond_order": 0.46}]}, {"point": "intermediate 1", "what": "an adduct", "molecules": "SiZrH₁₂O₁₀ + H₂O", "free_energy_at_25_C_kJ_per_mol": {"ωB97M-V": 5.2, "PBE0-D3(BJ)": 21.8, "r²SCAN-D4": 5.4, "LC-ωPBE-D3(BJ)": 9.2, "ωB97M-V in C-PCM": -10.7}, "energy_without_thermal_terms_by_ωB97M-V_kJ_per_mol": -71.3, "centre": "Si6", "centre's_charge": 1.87, "centre's_neighbours": [{"atoms": "Si6–O5", "group": "OH(Zr), which leaves", "length_ang": 1.868, "bond_order": 0.43, "charge": -0.83, "hydrogen_bonds_accepted": 0}, {"atoms": "Si6–O7", "group": "OH", "length_ang": 1.665, "bond_order": 0.73, "charge": -0.94, "hydrogen_bonds_accepted": 0, "angle_from_the_leaving_atom": 90}, {"atoms": "Si6–O8", "group": "OH", "length_ang": 1.681, "bond_order": 0.69, "charge": -0.93, "hydrogen_bonds_accepted": 0, "angle_from_the_leaving_atom": 85}, {"atoms": "Si6–O9", "group": "OH", "length_ang": 1.736, "bond_order": 0.61, "charge": -0.96, "hydrogen_bonds_accepted": 0, "angle_from_the_leaving_atom": 176}, {"atoms": "Si6–O11", "group": "OH", "length_ang": 1.717, "bond_order": 0.6, "charge": -0.85, "hydrogen_bonds_accepted": 2, "angle_from_the_leaving_atom": 86}]}, {"point": "saddle 2", "what": "Between the two ends of its descents, Si6–O5 breaks.", "unstable_mode_per_cm": "184i", "that_mode_mostly_changes": ["O5–Si6"], "free_energy_at_25_C_kJ_per_mol": {"ωB97M-V": 19.3, "PBE0-D3(BJ)": 37.3, "r²SCAN-D4": 19.3, "LC-ωPBE-D3(BJ)": 26.8, "ωB97M-V in C-PCM": 4.4}, "energy_without_thermal_terms_by_ωB97M-V_kJ_per_mol": -58.5, "centre": "Si6", "centre's_charge": 1.89, "centre's_neighbours": [{"atoms": "Si6–O5", "group": "OH(Zr), which leaves", "length_ang": 2.257, "bond_order": 0.24, "charge": -0.84, "hydrogen_bonds_accepted": 0}, {"atoms": "Si6–O7", "group": "OH", "length_ang": 1.657, "bond_order": 0.73, "charge": -0.92, "hydrogen_bonds_accepted": 0, "angle_from_the_leaving_atom": 82}, {"atoms": "Si6–O8", "group": "OH", "length_ang": 1.684, "bond_order": 0.66, "charge": -0.95, "hydrogen_bonds_accepted": 0, "angle_from_the_leaving_atom": 173}, {"atoms": "Si6–O9", "group": "OH", "length_ang": 1.636, "bond_order": 0.77, "charge": -0.94, "hydrogen_bonds_accepted": 0, "angle_from_the_leaving_atom": 85}, {"atoms": "Si6–O11", "group": "OH", "length_ang": 1.686, "bond_order": 0.64, "charge": -0.86, "hydrogen_bonds_accepted": 2, "angle_from_the_leaving_atom": 79}]}, {"point": "the products' complex", "molecules": "ZrH₈O₆ + SiH₄O₄ + H₂O", "free_energy_at_25_C_kJ_per_mol": {"ωB97M-V": -15.3, "PBE0-D3(BJ)": -4.8, "r²SCAN-D4": -19.8, "LC-ωPBE-D3(BJ)": -10.2, "ωB97M-V in C-PCM": -34.7}, "energy_without_thermal_terms_by_ωB97M-V_kJ_per_mol": -80.8, "centre": "Si6", "centre's_charge": 1.94, "centre's_neighbours": [{"atoms": "Si6–O5", "group": "OH(Zr), which leaves", "length_ang": 3.512, "bond_order": 0, "charge": -0.86, "hydrogen_bonds_accepted": 1}, {"atoms": "Si6–O7", "group": "OH", "length_ang": 1.624, "bond_order": 0.78, "charge": -0.96, "hydrogen_bonds_accepted": 0}, {"atoms": "Si6–O8", "group": "OH", "length_ang": 1.636, "bond_order": 0.75, "charge": -0.91, "hydrogen_bonds_accepted": 0}, {"atoms": "Si6–O9", "group": "OH", "length_ang": 1.623, "bond_order": 0.78, "charge": -0.96, "hydrogen_bonds_accepted": 0}, {"atoms": "Si6–O11", "group": "OH", "length_ang": 1.665, "bond_order": 0.68, "charge": -0.89, "hydrogen_bonds_accepted": 1}]}], "barrier": {"at_25_C_kJ_per_mol": {"ωB97M-V": 77.7, "PBE0-D3(BJ)": 78.7, "r²SCAN-D4": 71.4, "LC-ωPBE-D3(BJ)": 74.4, "ωB97M-V in C-PCM": 89.3}, "range_over_the_methods_kJ_per_mol": 17.9, "that_range_as_percent_of_ωB97M-V's_barrier": 23, "by_ωB97M-V_it_runs": "from the reactants' complex to saddle 1", "its_parts_by_ωB97M-V_kJ_per_mol": {"energy_in_a_vacuum": 87.5, "the_continuum": -15.2, "zero_point_energy": -1.8, "thermal_enthalpy": -6.0, "minus_T_times_entropy": 13.2}, "the_same_rise_by_the_structures'_B3LYP-D4_kJ_per_mol": 97.2}, "rates": [{"celsius": 25, "barrier_by_ωB97M-V_kJ_per_mol": 77.7, "log10_of_the_rate_per_second_in_pure_water": {"ωB97M-V": -0.8, "PBE0-D3(BJ)": -1.0, "r²SCAN-D4": 0.3, "LC-ωPBE-D3(BJ)": -0.2, "ωB97M-V in C-PCM": -2.8}}, {"celsius": 80, "barrier_by_ωB97M-V_kJ_per_mol": 79.8, "log10_of_the_rate_per_second_in_pure_water": {"ωB97M-V": 1.1, "PBE0-D3(BJ)": 0.9, "r²SCAN-D4": 2.0, "LC-ωPBE-D3(BJ)": 1.5, "ωB97M-V in C-PCM": -0.6}}, {"celsius": 160, "barrier_by_ωB97M-V_kJ_per_mol": 83.0, "log10_of_the_rate_per_second_in_pure_water": {"ωB97M-V": 2.9, "PBE0-D3(BJ)": 2.8, "r²SCAN-D4": 3.7, "LC-ωPBE-D3(BJ)": 3.3, "ωB97M-V in C-PCM": 1.6}}], "another_path": {"mechanism": "associative: the centre takes a new group, and the bond breaks afterwards", "points": ["the reactants' complex", {"point": "saddle 3", "what": "Between the two ends of its descents, Si6–O11 forms.", "unstable_mode_per_cm": "156i", "that_mode_mostly_changes": ["Si6–O11"], "free_energy_at_25_C_kJ_per_mol": {"ωB97M-V": 37.3, "PBE0-D3(BJ)": 53.9, "r²SCAN-D4": 34.9, "LC-ωPBE-D3(BJ)": 45.3, "ωB97M-V in C-PCM": 19.4}, "energy_without_thermal_terms_by_ωB97M-V_kJ_per_mol": -42.2, "centre": "Si6", "centre's_charge": 1.9, "centre's_neighbours": [{"atoms": "Si6–O5", "group": "OH(Zr), which leaves", "length_ang": 1.683, "bond_order": 0.64, "charge": -0.85, "hydrogen_bonds_accepted": 0}, {"atoms": "Si6–O7", "group": "OH", "length_ang": 1.654, "bond_order": 0.72, "charge": -0.89, "hydrogen_bonds_accepted": 1, "angle_from_the_leaving_atom": 114}, {"atoms": "Si6–O8", "group": "OH", "length_ang": 1.684, "bond_order": 0.66, "charge": -0.9, "hydrogen_bonds_accepted": 1, "angle_from_the_leaving_atom": 95}, {"atoms": "Si6–O9", "group": "OH", "length_ang": 1.641, "bond_order": 0.77, "charge": -0.9, "hydrogen_bonds_accepted": 0, "angle_from_the_leaving_atom": 120}, {"atoms": "Si6–O11", "group": "OH₂", "length_ang": 2.22, "bond_order": 0.24, "charge": -0.75, "hydrogen_bonds_accepted": 0, "angle_from_the_leaving_atom": 81}]}, {"point": "intermediate 2", "what": "an adduct", "molecules": "SiZrH₁₂O₁₀ + H₂O", "free_energy_at_25_C_kJ_per_mol": {"ωB97M-V": 31.3, "PBE0-D3(BJ)": 44.5, "r²SCAN-D4": 24.7, "LC-ωPBE-D3(BJ)": 35.1, "ωB97M-V in C-PCM": 13.7}, "energy_without_thermal_terms_by_ωB97M-V_kJ_per_mol": -46.3, "centre": "Si6", "centre's_charge": 1.88, "centre's_neighbours": [{"atoms": "Si6–O5", "group": "OH(Zr), which leaves", "length_ang": 1.709, "bond_order": 0.61, "charge": -0.84, "hydrogen_bonds_accepted": 0}, {"atoms": "Si6–O7", "group": "OH", "length_ang": 1.674, "bond_order": 0.69, "charge": -0.9, "hydrogen_bonds_accepted": 1, "angle_from_the_leaving_atom": 117}, {"atoms": "Si6–O8", "group": "OH", "length_ang": 1.729, "bond_order": 0.61, "charge": -0.9, "hydrogen_bonds_accepted": 1, "angle_from_the_leaving_atom": 90}, {"atoms": "Si6–O9", "group": "OH", "length_ang": 1.663, "bond_order": 0.73, "charge": -0.91, "hydrogen_bonds_accepted": 0, "angle_from_the_leaving_atom": 120}, {"atoms": "Si6–O11", "group": "OH₂", "length_ang": 1.899, "bond_order": 0.4, "charge": -0.74, "hydrogen_bonds_accepted": 0, "angle_from_the_leaving_atom": 86}]}, {"point": "saddle 4", "what": "Between the two ends of its descents, H22 moves from O9 to O11.", "unstable_mode_per_cm": "536i", "that_mode_mostly_changes": ["O11–H22", "O9–H22"], "free_energy_at_25_C_kJ_per_mol": {"ωB97M-V": 37.0, "PBE0-D3(BJ)": 48.2, "r²SCAN-D4": 28.0, "LC-ωPBE-D3(BJ)": 38.5, "ωB97M-V in C-PCM": 22.2}, "energy_without_thermal_terms_by_ωB97M-V_kJ_per_mol": -37.1, "centre": "Si6", "centre's_charge": 1.88, "centre's_neighbours": [{"atoms": "Si6–O5", "group": "OH(Zr), which leaves", "length_ang": 1.705, "bond_order": 0.61, "charge": -0.85, "hydrogen_bonds_accepted": 0}, {"atoms": "Si6–O7", "group": "OH", "length_ang": 1.732, "bond_order": 0.59, "charge": -0.9, "hydrogen_bonds_accepted": 1, "angle_from_the_leaving_atom": 89}, {"atoms": "Si6–O8", "group": "OH", "length_ang": 1.676, "bond_order": 0.7, "charge": -0.91, "hydrogen_bonds_accepted": 1, "angle_from_the_leaving_atom": 118}, {"atoms": "Si6–O9", "group": "OH₂", "length_ang": 1.889, "bond_order": 0.43, "charge": -0.77, "hydrogen_bonds_accepted": 0, "angle_from_the_leaving_atom": 83}, {"atoms": "Si6–O13", "group": "OH", "length_ang": 1.667, "bond_order": 0.73, "charge": -0.91, "hydrogen_bonds_accepted": 0, "angle_from_the_leaving_atom": 122}], "other_changing_bonds": [{"atoms": "O9–H22", "length_ang": 1.158, "bond_order": 0.47}, {"atoms": "O11–H22", "length_ang": 1.262, "bond_order": 0.37}]}, "intermediate 1", "saddle 2", "the products' complex"], "barrier_at_25_C_kJ_per_mol": {"ωB97M-V": 79.1, "PBE0-D3(BJ)": 84.9, "r²SCAN-D4": 79.2, "LC-ωPBE-D3(BJ)": 81.8, "ωB97M-V in C-PCM": 89.6}}, "net_reaction": {"about": "That bond's reaction with the neutral reagent, between separate molecules in the continuum with no explicit water, each at 1 mol/L but for water, which is pure. Against eight measured equilibria, ωB97M-V's net reactions are 28 kJ/mol (109%) too favourable for the four in which HF replaces a borate's OH, and 6 (47%) off on average for the rest.", "smiles": "O + O[Si](O)(O)[O][Zr]([OH])([OH])[OH] >> O[Si](O)(O)O + [OH][Zr]([OH])([OH])[OH]", "free_energy_at_25_C_kJ_per_mol": {"ωB97M-V": 12.7, "PBE0-D3(BJ)": 13.3, "r²SCAN-D4": 11.0, "LC-ωPBE-D3(BJ)": 14.9, "CCSD(T)": 15.8, "ωB97M-V in C-PCM": 12.4}, "energy_without_thermal_terms_by_ωB97M-V_kJ_per_mol": 33.1}, "other_saddles_or_held_points": {"about": "These are the structures' own B3LYP-D4 energies, with no thermal terms, above the reactants' complex. None is on the paths above.", "list": [{"between": ["the reactants' complex", "an adduct"], "is_a_saddle": true, "energy_kJ_per_mol": 68.5, "changing_bonds_ang": ["O–H 1.18", "Si–O 1.90", "O–H 1.24"]}, {"between": ["intermediate 1", "an adduct"], "is_a_saddle": true, "energy_kJ_per_mol": 109.4, "changing_bonds_ang": ["O–H 1.41", "O–H 1.34", "O–H 1.09", "O–H 1.11"]}]}, "starts_in_the_search": 10250, "series": ["Si(OH)₃ bound to a metal through O, in which what changes is the group that leaves", "Si(OH)₃–OZr(OH)₃ with each etchant"], "structures_ang": {"the separate cluster": ["O 0.551 -0.863 -2.465", "Si 1.093 -1.087 -0.927", "O 0.850 -2.677 -0.603", "O 2.706 -0.822 -0.790", "O 0.374 -0.093 0.111", "Zr -0.959 0.975 1.136", "O -1.797 2.242 -0.129", "O -0.093 1.883 2.666", "O -2.342 -0.222 1.905", "H 0.480 0.044 -2.799", "H -1.749 3.208 -0.177", "H 3.302 -1.321 -1.368", "H -0.033 -3.050 -0.747", "H 0.793 2.274 2.696", "H -3.176 -0.490 1.492"], "the reactants' complex": ["O -0.382 -2.521 0.098", "Zr -0.816 -0.847 1.190", "O -0.210 -1.446 3.014", "O 1.430 -0.182 1.042", "O -0.952 0.386 -0.448", "Si -0.736 1.817 -1.135", "O 0.529 1.829 -2.172", "O -0.527 2.868 0.131", "O -2.037 2.398 -1.959", "O -2.791 -1.123 1.463", "O 0.999 -2.354 -2.185", "O 2.283 -0.118 -1.500", "O -0.931 1.248 2.259", "H -0.287 -3.392 0.509", "H 0.404 -1.099 3.674", "H 1.842 -0.155 0.136", "H 1.246 1.170 -1.989", "H -0.475 3.822 -0.022", "H -2.192 2.069 -2.856", "H 2.052 -0.656 1.615", "H -3.234 -1.341 2.295", "H 1.879 -0.966 -1.843", "H 0.446 -2.447 -1.358", "H 0.362 -2.207 -2.901", "H 3.220 -0.133 -1.746", "H -0.366 1.375 3.036", "H -0.755 2.006 1.651"], "saddle 1": ["O -1.779 -1.430 -0.386", "Zr -1.609 0.351 0.805", "O -3.578 0.645 0.714", "O -1.440 -0.490 2.609", "O 0.649 -0.225 0.529", "Si 1.554 -0.759 -0.815", "O 0.820 -0.396 -2.290", "O 2.507 0.657 -0.775", "O 2.872 -1.776 -0.713", "O -1.056 2.245 1.348", "O 0.425 -2.309 -0.788", "O 1.491 1.747 2.170", "O -1.207 1.188 -1.346", "H -2.322 -1.426 -1.188", "H -4.273 0.096 0.327", "H -0.627 -0.809 3.024", "H 0.332 -1.124 -2.703", "H 3.286 0.632 -1.347", "H 2.705 -2.724 -0.803", "H 1.126 0.464 1.069", "H -1.054 3.020 0.769", "H 2.124 2.369 1.780", "H -0.672 -1.965 -0.628", "H 0.611 -2.936 -0.071", "H 0.596 2.119 1.964", "H -0.505 0.705 -1.852", "H -0.976 2.129 -1.403"], "intermediate 1": ["O -1.995 1.851 -0.602", "Zr -1.142 1.134 1.086", "O -2.746 0.393 2.005", "O -0.849 2.810 2.129", "O -0.711 -0.661 -0.104", "Si -0.025 -1.103 -1.784", "O -0.961 0.090 -2.472", "O -0.523 -2.666 -1.413", "O 0.621 -1.624 -3.308", "O 0.969 1.619 0.223", "O 1.491 -0.589 -1.163", "O 2.156 -1.379 1.382", "O 0.212 -0.020 2.538", "H -1.902 2.755 -0.935", "H -2.861 -0.122 2.815", "H -0.102 3.418 2.207", "H -1.416 0.704 -1.851", "H -0.325 -3.296 -2.121", "H 0.751 -0.910 -3.947", "H -0.790 -1.464 0.433", "H 1.050 2.440 -0.285", "H 1.963 -1.177 0.434", "H 2.212 -0.669 -1.806", "H 1.316 0.885 -0.353", "H 2.062 -2.340 1.464", "H 0.963 -0.562 2.148", "H 0.583 0.484 3.279"], "saddle 2": ["O -1.920 1.782 -0.629", "Zr -1.097 1.069 1.094", "O -2.732 0.439 2.069", "O -0.732 2.762 2.097", "O -0.727 -0.715 0.009", "Si 0.064 -1.110 -2.067", "O -0.645 -2.584 -1.805", "O 0.815 -1.469 -3.531", "O -0.886 0.147 -2.508", "O 1.035 1.552 0.166", "O 1.491 -0.731 -1.254", "O 2.144 -1.465 1.351", "O 0.328 0.030 2.580", "H -1.791 2.686 -0.950", "H -3.081 0.763 2.911", "H 0.034 3.296 2.344", "H -1.273 -2.613 -1.069", "H 0.240 -1.811 -4.230", "H -1.321 0.713 -1.819", "H -0.412 -1.449 0.557", "H 1.099 2.356 -0.371", "H 1.931 -1.297 0.404", "H 2.278 -0.791 -1.821", "H 1.334 0.805 -0.409", "H 2.018 -2.418 1.476", "H 1.041 -0.553 2.181", "H 0.766 0.605 3.226"], "the products' complex": ["O -1.446 1.677 -1.017", "Zr -1.051 1.054 0.909", "O -2.962 1.001 1.528", "O -0.573 2.814 1.782", "O -0.791 -0.947 0.478", "Si 0.420 -0.768 -2.814", "O -0.514 -1.800 -1.977", "O 0.766 -1.543 -4.212", "O -0.265 0.672 -3.116", "O 1.194 1.129 0.223", "O 1.800 -0.416 -1.951", "O 0.964 -2.126 2.447", "O -0.171 0.274 2.921", "H -2.343 1.960 -1.247", "H -3.589 0.282 1.369", "H 0.145 3.057 2.381", "H -0.673 -1.519 -1.018", "H 1.256 -1.071 -4.902", "H -0.728 1.113 -2.332", "H -0.210 -1.520 1.010", "H 1.575 2.010 0.088", "H 0.765 -2.889 3.012", "H 2.364 -1.158 -1.681", "H 1.485 0.578 -0.545", "H 1.921 -2.164 2.292", "H 0.319 -0.587 2.900", "H 0.341 0.886 3.471"], "saddle 3": ["O -1.860 -1.523 -0.293", "Zr -1.777 0.173 0.934", "O -3.726 0.626 0.829", "O -1.741 -0.848 2.665", "O 0.617 -0.315 0.864", "Si 1.657 -0.755 -0.384", "O 0.973 -0.713 -1.890", "O 2.468 0.720 -0.413", "O 2.935 -1.743 -0.094", "O -1.049 1.952 1.577", "O 0.468 -2.625 -0.242", "O 0.757 2.897 -0.536", "O -1.154 1.079 -1.127", "H -2.077 -1.438 -1.232", "H -4.113 1.484 1.057", "H -0.967 -1.206 3.121", "H 0.581 -1.534 -2.223", "H 3.266 0.769 -0.958", "H 2.789 -2.699 -0.120", "H 0.967 0.429 1.385", "H -0.439 2.527 1.086", "H 1.481 2.226 -0.529", "H -0.501 -2.310 -0.250", "H 0.579 -3.101 0.597", "H 1.058 3.611 -1.118", "H -0.641 0.455 -1.678", "H -0.553 1.863 -1.027"], "intermediate 2": ["O -1.412 -1.926 -0.018", "Zr -1.666 -0.175 1.174", "O -3.664 -0.240 1.217", "O -1.243 -1.088 2.912", "O 0.702 -0.128 0.822", "Si 1.663 -0.504 -0.540", "O 0.898 -0.466 -2.029", "O 2.179 1.144 -0.633", "O 3.161 -1.196 -0.337", "O -1.385 1.750 1.712", "O 0.985 -2.268 -0.359", "O 0.077 2.918 -0.552", "O -1.500 0.768 -0.961", "H -1.856 -1.980 -0.877", "H -4.235 -0.978 0.963", "H -0.369 -1.184 3.315", "H 0.623 -1.323 -2.386", "H 2.760 1.356 -1.377", "H 3.891 -0.562 -0.280", "H 0.948 0.734 1.198", "H -0.933 2.418 1.170", "H 0.180 3.650 -1.178", "H -0.094 -2.227 -0.207", "H 1.374 -2.786 0.364", "H 0.905 2.378 -0.620", "H -0.933 0.259 -1.574", "H -1.055 1.656 -0.918"], "saddle 4": ["O -2.150 -2.554 1.990", "Zr -1.316 -1.038 0.995", "O -0.103 -0.098 2.664", "O -2.683 0.394 1.405", "O -0.325 0.809 -0.211", "Si 0.824 0.851 -1.470", "O 1.870 1.794 -0.461", "O 1.924 -0.408 -1.591", "O -0.487 -0.146 -2.394", "O 2.292 0.757 1.996", "O -2.011 -1.393 -0.994", "O 0.439 -1.911 0.528", "O 0.786 2.002 -2.675", "H -3.005 -2.551 2.442", "H 0.828 0.216 2.430", "H -2.695 1.355 1.311", "H 2.667 2.130 -0.895", "H 1.671 -1.158 -2.147", "H -0.229 -0.620 -3.199", "H -0.526 0.621 3.159", "H 2.210 1.133 1.077", "H -1.245 -0.776 -1.785", "H -2.923 -1.128 -1.187", "H -0.131 1.476 0.466", "H 1.213 -1.578 0.050", "H 0.197 1.806 -3.417", "H 2.907 0.013 1.914"]}, "run_times": ["search by a learned potential (OrbMol-v2) plus a model of solvation (27 atoms): 710 s on 32 vCPUs (AMD EPYC).", "convergence of saddles, with the descents to their ends, by B3LYP-D4 in C-PCM water, in PySCF, 7 runs (27 atoms): 404 to 1,088 s each on 16 vCPUs (AMD EPYC, Intel Xeon).", "relaxation of the lowest candidates by B3LYP-D4 in C-PCM water, in PySCF, 4 runs (27 atoms): 470 to 633 s each on 16 vCPUs (AMD EPYC).", "search by a learned potential (OrbMol-v2) plus a model of solvation, 5 runs (12 to 27 atoms): 147 to 2,109 s each on 16 vCPUs (AMD EPYC, Intel Xeon).", "vibrations by B3LYP-D4 in C-PCM water, in PySCF, 8 runs (27 atoms): 567 to 829 s each on 32 vCPUs (AMD EPYC, Intel Xeon).", "def2-TZVPD single points in PySCF, in four functionals in SMD water, and in ωB97M-V also in C-PCM and a vacuum, 10 runs (27 atoms): 597 to 1,025 s each on 8 vCPUs (AMD EPYC, Intel Xeon).", "relaxation of the lowest candidates by B3LYP-D4 in C-PCM water, in PySCF (15 atoms): 377 s on 8 vCPUs (Intel Xeon).", "vibrations by B3LYP-D4 in C-PCM water, in PySCF (15 atoms): 196 s on 16 vCPUs (AMD EPYC).", "relaxation of the lowest candidates by B3LYP-D4 in C-PCM water, in PySCF, 4 runs (3 to 12 atoms): 17 to 136 s each on 4 vCPUs (AMD EPYC).", "vibrations by B3LYP-D4 in C-PCM water, in PySCF, 4 runs (3 to 12 atoms): 7 to 235 s each on 4 vCPUs (AMD EPYC, Intel Xeon).", "search by a learned potential (OrbMol-v2) plus a model of solvation, 3 runs (3 to 9 atoms): 10 to 228 s each on 4 vCPUs (AMD EPYC).", "def2-TZVPD single points in PySCF, in four functionals in SMD water, and in ωB97M-V also in C-PCM and a vacuum, 5 runs (3 to 15 atoms): 18 to 393 s each on 4 vCPUs (AMD EPYC, Intel Xeon)."]}